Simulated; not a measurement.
{"formula": "SrMnSi4O10", "space_group": "P4/ncc", "property": "Bader charges", "method": {"name": "r²SCAN+U (U = 1.7 eV on Mn), with Bader's analysis of the density", "program": "our DFT code", "known_error": "In our tests on over 100 crystals, our DFT code's and VASP's mean charges of an element differed by 0.01 e in the median, and by about 0.3 e at most, in perchlorates, where our DFT code's match a calculation with all the electrons."}, "notes": ["Sites are numbered by element in the order of the structure's list, and are given only where an element's atoms differ by 0.05 e or more.", "A Bader charge is not an oxidation state: in a salt it's usually smaller, and in an alloy it also counts how the atoms share the space.", "Our own script averages the atoms' charges, and gives any maximum of the density on a bond between two like atoms of a non-metal or metalloid to those atoms.", "The remaining notes are on the crystal's structure and ground state.", "In our tests on oxides of divalent Mn or Ni, the gap in r²SCAN with a U was mostly too narrow, by up to 1.8 eV.", "r²SCAN+U can choose the wrong magnetic order, or give one to a crystal that really has none."], "caution": "The crystal's structure or ground state is in some doubt; see the notes after the results.", "structure": {"origin_choice": 2, "cell": {"a": 7.552, "c": 15.528}, "sites": [["Sr", "4b", 0.75, 0.25, 0], ["Mn", "4c", 0.25, 0.25, 0.0817], ["Si", "16g", 0.0092, 0.0764, 0.3496], ["O", "8f", 0.5382, 0.4618, 0.25], ["O", "16g", 0.0053, 0.2098, 0.868], ["O", "16g", -0.0052, 0.6297, 0.415]], "relaxed_in": "r²SCAN+U (U = 1.7 eV on Mn)", "starting_structure": "a guess, made by putting other elements into a known structure and scaling its cell"}, "values": {"mean_charges_e": {"Sr": 1.69, "Mn": 1.56, "Si": 3.35, "O": -1.66}, "charges_of_unlike_sites_e": {"O1": -1.7, "O2": -1.7, "O3": -1.61}, "mean_basin_volumes_Å3": {"Sr": 17.1, "Mn": 14.7, "Si": 2.8, "O": 17.6}}, "ground_state": {"method": "r²SCAN+U", "program": "our DFT code", "energy_above_hull_meV_per_atom": 27, "magnetic_order": "antiferromagnetic", "kind_of_order_is_decided_in_this_method": false}, "notes_on_the_results": {"notes": ["The remaining notes are on the crystal's structure and ground state.", "The magnetic order is undecided, since the lowest states are too close to rank with confidence.", "The gap depends on the order: in r²SCAN+U and on the same k-points, another state, with a net moment of 5.0 μB per formula unit, has a gap that is 0.13 eV narrower."]}, "run_times": {"this_property": ["Our DFT code, r²SCAN+U single point with Bader charges (64 atoms, 75 k-points, spin-polarised): 2.5 min on 16 vCPUs (AMD EPYC)."]}}